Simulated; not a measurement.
{"material": "amorphous Sb₂₁Si₁₈S₆₁", "nominal_atomic_percent": {"S": 61.0, "Sb": 21.0, "Si": 18.0}, "how_its_cells_were_made": "A learned potential (a NEP) cooled 6 melts of about 100 atoms (starting temperature 1200 K) at 0.7 K/ps, under 0.3 GPa, and another, PET-MAD, annealed them. VASP, in r²SCAN+rVV10 without spin, then relaxed each glass's atoms and volume at 0 K. The melts were cooled under a load, which was chosen to bring six trial glasses near their measured densities. So fast a quench leaves more disorder than a real glass has, and the composition may really crystallise or unmix.", "cell": "Number 1 of 6. One cell's values scatter about the glass's.", "atoms_in_the_cell": {"S": 60, "Sb": 20, "Si": 18}, "structure": {"method": "A learned potential's quench, last relaxed in r²SCAN+rVV10 by our DFT code.", "cubic_cell_side_angstrom": 13.951, "positions_angstrom": {"S": [[5.13, 11.67, 11.6], [12.52, 5.99, 12.24], [13.74, 12.95, 8.19], [12.83, 2.26, 4.34], [11.8, 1.63, 7.67], [10.46, 11.97, 8.06], [13.89, 8.7, 10.61], [10.66, 9.69, 1.94], [9.22, 0.6, 0.15], [11.46, 10.63, 5.03], [9.92, 7.84, 6.15], [1.25, 3.77, 12.15], [5.58, 0.32, 13.5], [7.9, 10.16, 3.83], [4.31, 0.29, 5.65], [7.65, 2.75, 11.74], [10.76, 3.93, 9.96], [4.22, 5.43, 11.43], [0.32, 1.42, 10.23], [3.64, 12.08, 8.61], [7.25, 11.68, 0.7], [5.88, 7.49, 2.19], [6.97, 9.14, 12.33], [11.05, 9.14, 12.45], [8.89, 13.45, 5.56], [3.3, 8.85, 11.93], [8.92, 6.09, 11.95], [8.64, 0.95, 8.81], [4.2, 1.78, 10.97], [10.78, 3.33, 13.28], [5.41, 8.66, 9.3], [0.09, 10.72, 2.53], [12.23, 12.67, 11.49], [0.9, 5.18, 6.02], [0.37, 5.75, 2.56], [0.51, 2.64, 1.23], [6.91, 12.15, 8.21], [4.74, 3.31, 7.28], [1.17, 13.84, 3.6], [0.73, 13.35, 0.28], [7.96, 5.63, 8.68], [1.61, 12.18, 11.1], [2.06, 11.27, 5.72], [6.36, 7.87, 5.68], [3.44, 4.76, 0.99], [1.23, 1.99, 6.82], [2.31, 8.33, 1.3], [2.38, 3.09, 3.84], [8.55, 12.27, 11.45], [7.68, 3.68, 1.08], [10.45, 6.43, 1.02], [6.94, 0.48, 2.75], [9.54, 2.49, 3.94], [4.38, 9.95, 3.57], [10.87, 7.42, 9.41], [11.43, 5.55, 4.5], [3.37, 6.59, 4.18], [0.32, 8.32, 4.99], [11.78, 13.06, 2.48], [6.23, 3.5, 4.06]], "Sb": [[8.73, 4.23, 6.79], [1.17, 6.92, 9.31], [2.31, 5.83, 12.95], [3.07, 10.32, 13.93], [0.28, 11.25, 12.96], [3.41, 1.21, 7.76], [11.5, 3.71, 2.87], [3.38, 8.17, 7.93], [2.82, 3.71, 10.31], [6.96, 13.7, 10.19], [9.05, 6.16, 4.64], [13.39, 6.96, 6.91], [5.41, 2.73, 12.87], [11.54, 4.07, 7.64], [6.54, 2.15, 6.13], [8.15, 9.5, 6.21], [4.39, 11.79, 6.28], [11.32, 12.93, 5.93], [12.1, 8.28, 0.56], [1.75, 10.61, 8.06]], "Si": [[9.65, 5.72, 9.98], [13.82, 1.13, 8.18], [7.27, 13.83, 0.72], [1.25, 6.52, 4.4], [8.72, 13.11, 7.64], [7.03, 11.27, 12.54], [13.91, 12.83, 2.15], [5.16, 9.53, 11.22], [6.22, 8.89, 3.78], [12.05, 7.8, 11.16], [1.77, 4.16, 2.1], [0.67, 1.92, 3.25], [8.79, 2.59, 13.52], [11.96, 10.98, 3.01], [10.61, 5.47, 13.09], [7.69, 2.49, 2.88], [13.83, 13.22, 10.38], [3.85, 8.07, 2.69]]}}, "density": {"method": "The volume that VASP's r²SCAN+rVV10 gave after the learned potential's quench.", "known_error": "It was about 4% under the measured density in 32 chalcogenide glasses and films.", "g_per_cm3": 2.98}, "thermal_conductivity": {"method": "Calculated by the harmonic theory of Allen and Feldman, in r²SCAN+rVV10 without spin, by our plane-wave PAW DFT code. That relaxed the cell's atoms again at its volume, to 0.003 eV/Å, and found its force constants by perturbation theory, at 300 eV and Γ. They were interpolated to 4×4×4 wavevectors, with the long-ranged forces of the Born charges. A mode's diffusivity sums its couplings to the others by the heat flux, and we gave that sum's delta function a Gaussian's standard deviation of 0.65 meV, which is four spacings of the lower half of the modes. The modes have Bose–Einstein statistics, and the structure is frozen at every temperature. Anharmonicity, the long free paths of sound waves, any electrons' heat and a film's interfaces are left out.", "known_error": "It usually reads low, and it failed its check on changes. For about 35 chalcogenide glasses and films at room temperature, it gave a median of about 0.75 of the measured value, and 0.6 to 1.15 for eight in ten. Most bulk selenides read about 0.7, as did Ge₂Sb₂Te₅, the best-measured film, while one laboratory's films and two Te-rich glasses mostly read high. It followed the changes among bulk Ge–Ga–Se glasses, but among like tellurides it did worse than assuming none. Other temperatures are unchecked, and many such glasses soften or crystallise below 600 K.", "cautions": ["Some of these results are doubtful; see the notes after them."], "at_300_k_w_per_m_k": 0.176, "along_x_y_and_z_at_300_k_w_per_m_k": [0.149, 0.176, 0.204], "by_temperature_w_per_m_k": {"100 K": 0.145, "150 K": 0.159, "200 K": 0.167, "250 K": 0.173, "300 K": 0.176, "400 K": 0.18, "500 K": 0.183, "600 K": 0.184}, "notes_on_the_results": {"cautions": ["In this cell, some interpolated modes away from Γ are imaginary, and are left out."]}}, "dielectric_response": {"method": "Perturbation theory in r²SCAN+rVV10 by our DFT code, on one shifted k-point, with the ions' part from the harmonic modes at Γ. One soft mode can dominate that part in a cell.", "known_error": "These weren't checked against measurements, and defect levels in a quenched cell's gap can inflate them. In 99 chalcogenide cells the electronic constant was a median 6% above that of a method in VASP, and the static one 9%.", "electronic_dielectric_constant": 5.52, "static_dielectric_constant": 9.26, "mean_born_charges_e": {"S": -1.51, "Sb": 2.21, "Si": 2.6}}, "run_times": ["r²SCAN+rVV10 relaxation, perturbation theory with a field and Allen–Feldman sums in our DFT code (98 atoms): 513 s on 16 vCPUs (AMD EPYC)."]}